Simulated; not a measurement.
{"formula": "Zr2Rh2BiSb", "space_group": "Pm", "property": "effective masses", "method": {"name": "r²SCAN without spin–orbit coupling or phonons, as the bare bands' conductivity masses, averaged over each edge's carriers at 300 K", "program": "The DFT code and BoltzTraP2 26.3.1", "known_error": "We have no test on the edges of a gap that may lie between d levels, whose masses depend strongly on the functional."}, "notes": ["A carrier's mass is the harmonic mean over directions.", "The distance to the next band is the least at one k-point, among the states within 0.1 eV of the edge.", "Spin–orbit coupling on its heavy atoms can change the masses markedly.", "Coordinates of k are in the reciprocal axes of the conventional cell."], "caution": "The crystal's structure or ground state is in some doubt; see the notes after the results.", "structure": {"cell": {"a": 11.001, "b": 4.489, "c": 11.008, "beta": 109.49}, "sites": [["Zr", "1a", 0, 0, 0], ["Zr", "1a", 0.2469, 0, 0.751], ["Zr", "1a", 0.4973, 0, 0.5025], ["Zr", "1a", 0.749, 0, 0.2564], ["Zr", "1b", 0.1233, 0.5, 0.3808], ["Zr", "1b", 0.374, 0.5, 0.1274], ["Zr", "1b", 0.6212, 0.5, 0.8754], ["Zr", "1b", 0.8747, 0.5, 0.6269], ["Rh", "1a", 0.002, 0, 0.7516], ["Rh", "1a", 0.2466, 0, 0.5059], ["Rh", "1a", 0.5029, 0, 0.257], ["Rh", "1a", 0.7479, 0, 0.0019], ["Rh", "1b", 0.1245, 0.5, 0.1226], ["Rh", "1b", 0.3694, 0.5, 0.8734], ["Rh", "1b", 0.6183, 0.5, 0.6232], ["Rh", "1b", 0.8742, 0.5, 0.3834], ["Bi", "1a", 0.2483, 0, 0.2532], ["Bi", "1a", 0.4979, 0, 0.0028], ["Bi", "1a", 0.7484, 0, 0.7513], ["Bi", "1b", 0.8741, 0.5, 0.1286], ["Sb", "1a", 0.9983, 0, 0.5031], ["Sb", "1b", 0.1236, 0.5, 0.8762], ["Sb", "1b", 0.3723, 0.5, 0.6271], ["Sb", "1b", 0.6235, 0.5, 0.3784]], "relaxed_in": "r²SCAN", "starting_structure": "a calculated one from the Open Quantum Materials Database"}, "values": {"electron_mass_mₑ": 1.4, "electron_masses_by_direction_mₑ": {"along b": 1.4, "at 4° from a": 1.4, "at 4° from the normal to the ab plane": 1.4}, "electron_density_of_states_mass_mₑ": 3.6, "effective_density_of_conduction_states_at_300_K_per_cm3": 1.7e+20, "conduction_bottom_at": "zone-boundary point k = (0, 0.5, 0)", "distance_to_the_next_conduction_band_eV": 0.0, "hole_mass_mₑ": 0.57, "hole_masses_by_direction_mₑ": {"along b": 0.52, "at 9° from the normal to the bc plane": 0.56, "at 9° from c": 0.64}, "hole_density_of_states_mass_mₑ": 1.5, "effective_density_of_valence_states_at_300_K_per_cm3": 4.8e+19, "valence_top_at": "Γ", "distance_to_the_next_valence_band_eV": 0.0}, "ground_state": {"method": "r²SCAN", "program": "dft", "energy_above_hull_meV_per_atom": 1, "magnetic_order": "none"}, "notes_on_the_results": {"notes": ["The conduction band comes within 0.02 eV of its bottom at Γ too.", "Two bands meet at the conduction bottom, to within 5 meV.", "Two bands meet at the valence top, to within 5 meV.", "The remaining notes are on the crystal's structure and ground state.", "Spin–orbit coupling narrows the gap in r²SCAN little, if at all. In our tests on such compounds of Pb, Bi or Po, that gap was typically 20 to 30% narrower than HSE06's, which may itself be too wide."]}, "run_times": {"this_property": ["r²SCAN single point with band energies, 6 runs (24 atoms, 24 k-points): from 26 s (bands at 39 k-points) to 3.4 min (bands at 320 k-points) on 16 vCPUs (AMD EPYC), summing to 14 min.", "BoltzTraP2, band interpolation and Boltzmann transport (24 atoms, 13 bands, 806 irreducible k-points): 30 s on 4 vCPUs (AMD EPYC).", "Together these used 3.6 vCPU-hours."]}}